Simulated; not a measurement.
{"formula": "NbFeSb", "space_group": "F-43m", "property": "the elastic constants, and the bulk, shear and Young's moduli", "method": {"name": "small strains, starting from the crystal as relaxed in r²SCAN", "program": "our DFT code", "run_in": "r²SCAN", "as_run": ["Our DFT code strained the relaxed crystal, in r²SCAN."], "in_general": "The cell is strained slightly along each independent direction, its atoms are relaxed, and the elastic constants are read from the stresses, in the ground state's own method and magnetic order. The moduli are Hill's means for a dense polycrystal at 0 K. They say how a perfect crystal gives at first, and nothing of when it yields or breaks. Our DFT code, VASP or ABINIT gives the forces and stresses, and our own scripts fit the constants to them. Outside our DFT code they also relax the atoms, and they correct VASP's stress for its cutoff."}, "notes": ["Our DFT code strained the relaxed crystal, in r²SCAN."], "values": {"bulk_modulus_in_GPa": 179, "shear_modulus_in_GPa": 89, "Young's_modulus_in_GPa": 229}, "structure": {"cell": {"a": 5.925}, "sites": [["Nb", "4a", 0, 0, 0], ["Fe", "4c", 0.25, 0.25, 0.25], ["Sb", "4b", 0.5, 0.5, 0.5]], "relaxed_in": "r²SCAN", "starting_structure": "a calculated one from the Materials Project"}, "notes_on_the_results": {"notes": ["Elastic constants in GPa (atoms relaxed under strains of about 1%): C₁₁ = 342, C₁₂ = 97.5, C₄₄ = 71.8.", "A polycrystal, by Hill's mean: bulk modulus 179 GPa, shear modulus 89.0 GPa, Young's modulus 229 GPa, Poisson's ratio 0.29."]}, "run_times": {"this_calculation": ["Our DFT code, r²SCAN relaxation in a fixed cell for the elastic constants, 2 runs (3 atoms, 1,024 k-points, 3 steps): 15 to 16 s each on 4 vCPUs (AMD EPYC)."]}}